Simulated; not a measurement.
{"formula": "TlGdTe2", "space_group": "R-3m", "property": "Bader charges", "method": {"name": "r²SCAN+rVV10, with Bader's analysis of the density", "program": "our DFT code", "known_error": "In our tests on over 100 crystals, our DFT code's and VASP's mean charges of an element differed by 0.01 e in the median, and by about 0.3 e at most, in perchlorates, where our DFT code's match a calculation with all the electrons."}, "notes": ["A Bader charge is not an oxidation state: in a salt it's usually smaller, and in an alloy it also counts how the atoms share the space.", "Our own script averages the atoms' charges, and gives any maximum of the density on a bond between two like atoms of a non-metal or metalloid to those atoms.", "The values leave out spin–orbit coupling.", "The remaining notes are on the crystal's structure and ground state.", "Without spin–orbit coupling, a narrow gap in r²SCAN+rVV10 of a compound of Sb, Te, Hg or Tl can be too wide as well as too narrow.", "With spin–orbit coupling a gap in r²SCAN+rVV10 is usually too narrow, so it needn't be nearer the real one than the gap without.", "r²SCAN+rVV10 can choose the wrong magnetic order, or give one to a crystal that really has none."], "values": {"mean_charges_e": {"Tl": 0.5, "Gd": 1.74, "Te": -1.12}, "mean_basin_volumes_Å3": {"Tl": 32.0, "Gd": 19.0, "Te": 43.7}}, "structure": {"cell": {"a": 4.447, "c": 24.242}, "sites": [["Tl", "3a", 0, 0, 0], ["Gd", "3b", 0, 0, 0.5], ["Te", "6c", 0, 0, 0.2392]], "relaxed_in": "r²SCAN+rVV10", "starting_structure": "a calculated one from the Materials Project"}, "ground_state": {"method": "r²SCAN+rVV10", "program": "our DFT code", "energy_above_hull_meV_per_atom": 0, "magnetic_order": "antiferromagnetic"}, "run_times": {"this_property": ["Our DFT code, r²SCAN+rVV10 single point with Bader charges (8 atoms, 196 k-points, spin-polarised): 25 s on 16 vCPUs (AMD EPYC)."]}}